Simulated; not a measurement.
{"formula": "NaCdAuTe2", "space_group": "Pccm", "property": "Bader charges", "method": {"name": "r²SCAN+rVV10, with Bader's analysis of the density", "program": "our DFT code", "known_error": "In our tests on over 100 crystals, our DFT code's and VASP's mean charges of an element differed by 0.01 e in the median, and by about 0.3 e at most, in perchlorates, where our DFT code's match a calculation with all the electrons."}, "notes": ["A Bader charge is not an oxidation state: in a salt it's usually smaller, and in an alloy it also counts how the atoms share the space.", "Our own script averages the atoms' charges, and gives any maximum of the density on a bond between two like atoms of a non-metal or metalloid to those atoms.", "The values leave out spin–orbit coupling.", "The remaining notes are on the crystal's structure and ground state.", "The gap in r²SCAN+rVV10 is typically 20 to 30% too narrow, by our tests.", "With spin–orbit coupling a gap in r²SCAN+rVV10 is usually too narrow, so it needn't be nearer the real one than the gap without."], "structure": {"cell": {"a": 5.243, "b": 7.357, "c": 7.686}, "sites": [["Na", "2e", 0, 0, 0.25], ["Cd", "2h", 0.5, 0.5, 0.25], ["Au", "2d", 0.5, 0, 0], ["Te", "4q", 0.2182, 0.2928, 0]], "relaxed_in": "r²SCAN+rVV10", "starting_structure": "a calculated one from the Alexandria database"}, "values": {"mean_charges_e": {"Na": 0.84, "Cd": 0.64, "Au": -0.42, "Te": -0.53}, "mean_basin_volumes_Å3": {"Na": 9.7, "Cd": 23.3, "Au": 33.7, "Te": 40.7}}, "ground_state": {"method": "r²SCAN+rVV10", "program": "our DFT code", "energy_above_hull_meV_per_atom": 42, "magnetic_order": "none"}, "run_times": {"this_property": ["Our DFT code, r²SCAN+rVV10 single point with Bader charges (10 atoms, 128 k-points): 57 s on 4 vCPUs (Intel Xeon)."]}}